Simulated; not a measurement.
{"formula": "TlRh(CO3)2", "space_group": "R-3", "property": "relaxed structure and formation energy", "method": {"name": "r²SCAN", "program": "our DFT code", "known_error": "On oxides and halides in our tests, it missed measured formation enthalpies by 0.07 eV per atom and volumes by 1% on average. Its competing phases and elements may have used any of our builds. Put on one zero, their energies agreed within 0.13 meV per atom in nine of ten, but about one magnetic run in fifty ended in another state."}, "notes": ["A learned potential took the relaxation's first steps, and DFT finished it. No distortion of lower symmetry was looked for, except any that an order of spins or orbitals brings, so the crystal may be unstable against one.", "The values with spin–orbit coupling rest on a further run, with no atom moved. All the others leave it out. In our tests on six compounds, our DFT code and VASP differed by 0.01 eV per atom on average in the coupling's effect on the formation energy.", "The hull is built from a list of measured and predicted phases of these elements, in the same method. Most of those were relaxed by a learned potential and then loosely by DFT, which in a few left the potential's cell as it was.", "In our tests the cohesive energies of 22 transition metals missed by 0.4 eV per atom on average, and a compound carries its elements' errors in proportion.", "Without spin–orbit coupling, which lowers free atoms of Tl, Pb, Bi and Po, the cohesive energy is too high.", "Our list of phases has no other structure of this formula, so none was compared.", "In our tests on compounds of Rh, Ir, Pd, Pt or Au with oxygen or a halogen, the gap in r²SCAN was typically 30 to 50% narrower than HSE06's, which may itself be too wide."], "structure": {"cell": {"a": 4.753, "c": 19.753}, "sites": [["Tl", "3a", 0, 0, 0], ["Rh", "3b", 0, 0, 0.5], ["C", "6c", 0, 0, 0.2227], ["O", "18f", 0.0232, 0.2812, 0.225]], "relaxed_in": "r²SCAN", "before_relaxation": {"source": "a calculated one from the Alexandria database", "space_group": "R-3", "cell": {"a": 4.843, "c": 19.882}, "sites": [["Tl", "3a", 0, 0, 0], ["Rh", "3b", 0, 0, 0.5], ["C", "6c", 0, 0, 0.2229], ["O", "18f", 0.0263, 0.2803, 0.2253]]}}, "values": {"formation_energy_eV_per_atom": -1.232, "energy_above_hull_meV_per_atom": 0, "cohesive_energy_eV_per_atom": 5.21, "band_gap_eV": 2.17, "gap_is_direct": false, "least_direct_gap_eV": 2.2, "density_g_per_cm3": 5.51, "volume_Å3_per_atom": 12.88, "magnetic_order": "none", "formation_energy_with_spin_orbit_eV_per_atom": -1.214, "band_gap_with_spin_orbit_eV": 2.16, "least_direct_gap_with_spin_orbit_eV": 2.19, "dimensions_of_bonding": 3, "is_polar": false, "nearest_neighbours_Å": {"C–O": 1.29, "Rh–O": 2.04, "Tl–O": 2.82}, "neighbours": {"Tl": "6 O at 2.82 Å", "Rh": "6 O at 2.04 Å [RhO₆ octahedron]", "C": "3 O at 1.29 Å", "O": "1 C at 1.29 Å, 1 Rh at 2.04 Å (C–O–Rh 124°) and 1 Tl at 2.82 Å"}, "lowest_mixture_of_other_formulas": [{"formula": "CO2", "space_group": "Pa-3", "share_of_atoms": 0.45, "formation_energy_eV_per_atom": -1.365, "structure_is_from": "the Materials Project"}, {"formula": "Tl2CO3", "space_group": "C2/m", "share_of_atoms": 0.3, "formation_energy_eV_per_atom": -1.226, "structure_is_from": "the Materials Project"}, {"formula": "Rh2O3", "space_group": "Pbcn", "share_of_atoms": 0.25, "formation_energy_eV_per_atom": -0.894, "structure_is_from": "the Materials Project"}], "energy_above_that_mixture_meV_per_atom": -26}, "notes_on_the_results": {"notes": ["Through its 6 O, Tl shares corners with 6 Rh and 6 C. Through its 6 O, Rh shares corners with 6 Tl and 6 C. Through its 3 O, C shares corners with 3 Tl and 3 Rh.", "The formation energy is relative to hcp Tl, fcc Rh, graphite and O₂ molecules.", "The relaxed crystal is itself among the listed phases, one from Alexandria.", "No moments survive from a start with parallel spins.", "The band gap is indirect, from the zone-boundary point k = (0, 0.5, 1) to a point near k = (0.04, 0.42, 0.02). The least direct gap lies at the zone-boundary point k = (0, 0.5, 1). Here k is in the reciprocal axes of the conventional cell."]}, "run_times": {"relaxation_and_ground_state": ["The learned potential PET-MAD, first guess at the structure, which DFT may not use (10 atoms): 15 s on 4 vCPUs (AMD EPYC).", "Our DFT code, r²SCAN single point, 2 runs (10 atoms): 5 s (49 k-points) and 7 s (81 k-points, spin-polarised) on 4 vCPUs.", "Our DFT code, r²SCAN relaxation (10 atoms, 81 k-points, 8 steps): 9 s on 4 vCPUs (AMD EPYC).", "Our DFT code, r²SCAN relaxation (10 atoms, 320 k-points, 2 steps): 3 s on 16 vCPUs (AMD EPYC).", "Our DFT code, r²SCAN single point with band energies, 2 runs (10 atoms, 81 k-points): 6 s (bands at 30 k-points) and 15 s (bands at 98 k-points) on 4 vCPUs.", "Our DFT code, r²SCAN+SOC single point with band energies (10 atoms, 49 k-points, bands at 11 k-points): 11 s on 4 vCPUs (Intel Xeon).", "Together these used 5.3 vCPU-minutes."]}}